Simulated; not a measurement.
{"material": "amorphous SiO₂/largely crystalline HfO₂ with an oxide layer of 50% Dy and 50% Nb", "family": "dipole layers between amorphous silica and largely crystalline hafnia", "design": {"dopant": "Dy", "codopant": "Nb", "share": 50}, "added_cations_1e14_per_cm2": {"Dy": 3.63, "Nb": 3.63}, "method": "Learned potentials made this structure. NEP89 quenched the two films, and PET-MAD relaxed them, and then, with every mass set to 25 u, melted the middle of the stack at 5000 K, held it at 3200 K for 4.5 ps, cooled it to 1400 K in 9 ps and then to 100 K, and relaxed it. r²SCAN in our DFT code at 500 eV (PAW, Γ point, dipole correction) then relaxed it for up to 12 steps, towards 0.12 eV/Å. Atoms tagged 0 stayed where the potentials put them, and those tagged 2 moved as one body. The undoped stacks' and crystalline oxides' values were calculated beforehand in our DFT code, with the same PAW files. A threshold shift is the vacuum step of a blank, which is the same stack with a layer of HfO₂, less this stack's. The learned potential is poor for open 4f shells, so it melted Y in place of Dy, and only the DFT relaxation tells the two apart. There Dy is trivalent, with its 4f electrons held in the core, so their levels are left out of the gap.", "check_against_measurements": "This method missed its check: for six elements, differences between mean shifts were 0.32 V off, where 0.25 was allowed and predicting no change gives 0.44. That supports a large change's direction, and not its size. The other quantities are unchecked. Measured with Dy alone, in other stacks: about −0.25 V from a 1 nm cap, of which an unknown share reached the interface (Van Elshocht et al., Journal of Vacuum Science and Technology B 27, 209, 2009). No measured shift was compared for Nb.", "limits": "There is no silicon channel, gate metal or fixed charge, and the layer was put at the interface by hand. The potentials have no explicit long-range electrostatics. PET-MAD's energies favour large dipoles more than r²SCAN's do, so it probably exaggerates differences between layers. The slab's free faces can set its gap. The melt's height is fixed by an assumed volume for each oxide, which the added thickness mostly repeats.", "note": "This is one small glass. Its step scatters from glass to glass by 0.6 to 1.2 V, depending on the layer, so only the mean of many is a prediction. A state's shares are as our DFT code divides it among the atoms, and another division would give other shares.", "caution": "Some of these results are doubtful; see the notes after them.", "zero_of_the_shifts": "The blank only adds HfO₂ to HfO₂, which should shift nothing, yet its vacuum step lies 0.26 ± 0.05 V from that of the stack with no layer, for an unknown cause. So the zero of these shifts is unsure by about that much, and those from the blank were mostly more negative than the measured ones.", "threshold_shift_of_all_cells_V": {"mean": -0.308, "standard_error": 0.074, "cells": 126, "mean_from_the_stack_with_no_layer": -0.041}, "r2SCAN": {"vacuum_step_hafnia_less_silica_eV": -0.604, "slab_gap_eV": 2.801, "highest_filled_state_shares": {"Si": 0.0, "O": 0.94, "Hf": 0.05, "Dy": 0.0, "Nb": 0.01}, "lowest_empty_state_shares": {"Si": 0.02, "O": 0.34, "Hf": 0.0, "Dy": 0.0, "Nb": 0.63}, "threshold_shift_V": -1.012, "largest_force_left_eV_per_angstrom": 0.112, "dopants": {"Dy": {"effective_coordination_number": 4.88, "oxygen_bond_angstrom": 2.234, "share_of_its_oxygens_on_Si": 0.26, "share_of_its_oxygens_on_Hf": 0.63}, "Nb": {"effective_coordination_number": 4.73, "oxygen_bond_angstrom": 1.931, "share_of_its_oxygens_on_Si": 0.21, "share_of_its_oxygens_on_Hf": 0.58}}, "Si_O_Si_bridges": 43, "oxygens_on_one_Si": 10, "O_O_bonds": 0}, "structure_from_the_learned_potentials": {"cell_angstrom": [10.5, 10.5, 29.0], "elements": "Si O Si O O O O O O Si O O O O Si Si O Si O Si O O O O Si O Si Si O O Si O O Si Si Si O O O Si O Si O O O Si Si Si Si O O O O O O O O O O O Si Si O O Si O O Si O O O O Hf O O O O O O O O O O O Hf Hf Hf O Hf O O O O O Hf Hf O O Hf O Hf O O O Hf O O O O Hf Hf O O Hf O O O O Hf Hf O O Hf Hf O O Hf O O Hf O O O Hf Hf O O O Hf O Hf O Hf O O Dy O Dy O O O Nb O O O Nb O O O Dy O O Nb O O Nb Dy O", "tags": "111010101100101011100001100001100000100110101101111001101110001000011100111121222112111212221112212122221211222122212111211211122111122112212222111111111111111111111111", "positions_angstrom": [[6.182, 9.741, 10.557], [10.203, 0.734, 9.833], [2.19, 8.599, 11.354], [9.895, 1.526, 5.942], [6.439, 2.441, 11.859], [2.95, 8.216, 5.22], [2.831, 7.939, 15.201], [3.954, 6.67, 8.645], [7.216, 0.418, 13.76], [7.739, 3.204, 11.362], [7.539, 0.433, 5.173], [5.524, 9.154, 5.145], [1.155, 9.836, 11.374], [8.316, 4.594, 7.585], [7.86, 9.709, 12.928], [4.426, 3.384, 8.468], [2.655, 4.699, 19.003], [7.222, 4.526, 8.758], [1.589, 2.283, 10.352], [0.412, 2.685, 6.485], [1.203, 8.597, 7.131], [1.874, 0.763, 8.109], [1.94, 2.366, 6.068], [8.312, 7.14, 12.066], [10.198, 9.816, 10.676], [10.326, 4.081, 5.92], [7.068, 9.426, 5.615], [8.041, 10.284, 8.215], [0.317, 2.795, 8.114], [5.539, 8.536, 9.704], [2.623, 9.248, 14.215], [9.375, 7.399, 7.165], [2.1, 6.208, 6.714], [9.219, 7.242, 5.548], [4.06, 9.236, 5.874], [2.875, 1.327, 6.919], [1.034, 2.362, 13.391], [3.12, 4.274, 8.139], [8.546, 5.795, 5.223], [8.212, 5.995, 10.997], [6.639, 9.184, 11.983], [1.636, 7.568, 5.941], [9.126, 9.944, 11.873], [5.764, 4.244, 8.114], [7.217, 5.871, 9.704], [4.948, 1.997, 11.293], [8.265, 1.59, 6.05], [4.182, 8.245, 8.91], [0.747, 5.976, 10.679], [4.557, 2.961, 10.024], [7.538, 10.175, 9.723], [0.289, 7.352, 5.015], [3.415, 0.221, 5.876], [9.691, 5.769, 10.347], [2.989, 8.677, 9.944], [9.588, 9.929, 7.879], [9.194, 2.578, 11.782], [5.157, 0.487, 10.675], [1.328, 7.219, 11.514], [7.849, 1.303, 7.629], [10.303, 8.498, 7.929], [2.657, 5.803, 8.189], [1.465, 5.924, 9.252], [7.112, 9.356, 7.247], [8.732, 4.411, 6.042], [4.313, 8.902, 7.426], [8.168, 8.371, 5.014], [0.857, 1.589, 9.064], [3.04, 8.747, 12.71], [10.297, 8.497, 9.614], [4.19, 2.051, 7.565], [7.878, 3.098, 5.549], [9.902, 9.405, 15.479], [1.234, 1.754, 16.057], [0.802, 6.17, 20.384], [7.366, 6.279, 15.624], [0.814, 4.269, 23.985], [8.603, 7.69, 18.036], [4.316, 4.269, 23.986], [0.815, 9.518, 23.986], [9.567, 1.86, 21.976], [4.436, 5.934, 20.426], [2.916, 9.925, 17.68], [7.816, 9.517, 23.985], [5.805, 2.307, 19.729], [4.791, 10.014, 18.574], [8.666, 9.689, 18.704], [4.317, 9.517, 23.986], [1.428, 0.743, 17.864], [6.066, 9.835, 22.166], [6.064, 1.862, 21.976], [9.567, 9.834, 22.165], [5.146, 8.702, 16.736], [6.563, 8.966, 19.12], [0.469, 5.78, 16.709], [2.565, 8.367, 23.556], [4.312, 7.077, 23.923], [9.992, 4.423, 15.36], [9.567, 3.118, 23.558], [7.714, 3.244, 19.569], [4.316, 5.702, 22.456], [7.818, 4.268, 23.986], [7.818, 7.076, 23.926], [4.317, 1.828, 23.933], [2.633, 6.527, 19.734], [2.566, 4.587, 22.167], [4.302, 3.183, 20.523], [1.044, 9.62, 14.422], [9.567, 4.582, 22.163], [6.066, 3.117, 23.559], [9.567, 8.367, 23.557], [4.284, 2.982, 15.806], [0.816, 7.076, 23.93], [4.318, 0.455, 22.46], [2.56, 7.113, 21.972], [10.23, 7.292, 15.557], [0.817, 1.827, 23.932], [3.552, 10.455, 14.667], [9.537, 6.836, 19.725], [6.992, 7.774, 16.824], [2.568, 1.865, 21.978], [10.373, 9.971, 17.4], [9.535, 2.374, 19.91], [2.566, 3.119, 23.56], [10.014, 2.212, 17.892], [9.912, 8.754, 19.846], [2.362, 2.915, 20.109], [6.067, 4.585, 22.168], [6.067, 7.11, 21.974], [5.953, 7.134, 19.87], [7.739, 6.124, 20.318], [0.991, 1.076, 19.85], [1.773, 7.09, 17.834], [7.817, 0.452, 22.458], [0.816, 5.704, 22.456], [8.236, 0.64, 20.082], [0.509, 3.572, 20.373], [7.816, 1.826, 23.928], [0.818, 0.455, 22.459], [6.292, 6.376, 18.091], [7.818, 5.702, 22.456], [9.569, 7.11, 21.974], [6.066, 8.368, 23.556], [2.567, 9.839, 22.169], [9.322, 0.976, 15.209], [7.47, 4.542, 17.74], [1.022, 4.717, 11.718], [6.948, 1.046, 15.771], [2.84, 2.306, 18.19], [5.39, 3.753, 18.179], [4.038, 7.984, 19.038], [9.932, 2.556, 16.0], [5.877, 1.051, 17.94], [4.056, 5.993, 16.867], [8.493, 8.702, 14.099], [3.471, 7.7, 16.935], [7.852, 4.708, 12.016], [9.689, 5.34, 18.134], [7.696, 3.33, 9.754], [8.779, 6.384, 14.071], [7.96, 2.902, 16.32], [4.562, 0.52, 20.248], [3.645, 3.936, 17.255], [1.985, 4.515, 16.408], [3.899, 2.135, 12.469], [0.546, 2.911, 11.792], [2.981, 1.949, 14.398], [7.871, 9.7, 16.633]]}, "structure_after_r2SCAN": {"cell_angstrom": [10.5, 10.5, 29.0], "elements": "Si O Si O O O O O O Si O O O O Si Si O Si O Si O O O O Si O Si Si O O Si O O Si Si Si O O O Si O Si O O O Si Si Si Si O O O O O O O O O O O Si Si O O Si O O Si O O O O Hf O O O O O O O O O O O Hf Hf Hf O Hf O O O O O Hf Hf O O Hf O Hf O O O Hf O O O O Hf Hf O O Hf O O O O Hf Hf O O Hf Hf O O Hf O O Hf O O O Hf Hf O O O Hf O Hf O Hf O O Dy O Dy O O O Nb O O O Nb O O O Dy O O Nb O O Nb Dy O", "tags": "111010101100101011100001100001100000100110101101111001101110001000011100111121222112111212221112212122221211222122212111211211122111122112212222111111111111111111111111", "positions_angstrom": [[6.258, 9.682, 10.616], [10.262, 0.713, 9.842], [2.304, 8.617, 11.276], [9.895, 1.526, 5.942], [6.551, 2.433, 11.859], [2.95, 8.216, 5.22], [3.49, 8.019, 14.93], [3.954, 6.67, 8.645], [7.533, 0.245, 13.722], [7.871, 3.159, 11.34], [7.539, 0.433, 5.173], [5.524, 9.154, 5.145], [1.284, 9.859, 11.334], [8.316, 4.594, 7.585], [8.064, 9.47, 12.937], [4.426, 3.384, 8.468], [3.521, 4.668, 18.616], [7.229, 4.5, 8.768], [1.618, 2.345, 10.345], [0.412, 2.685, 6.485], [1.203, 8.597, 7.131], [1.874, 0.763, 8.109], [1.94, 2.366, 6.068], [8.467, 7.092, 12.076], [10.322, 9.786, 10.654], [10.326, 4.081, 5.92], [7.068, 9.426, 5.615], [8.041, 10.284, 8.215], [0.317, 2.795, 8.114], [5.542, 8.526, 9.741], [3.131, 9.328, 13.987], [9.375, 7.399, 7.165], [2.1, 6.208, 6.714], [9.219, 7.242, 5.548], [4.06, 9.236, 5.874], [2.875, 1.327, 6.919], [1.246, 2.457, 13.464], [3.12, 4.274, 8.139], [8.546, 5.795, 5.223], [8.276, 5.983, 10.981], [6.778, 9.055, 11.995], [1.636, 7.568, 5.941], [9.289, 9.762, 11.869], [5.764, 4.244, 8.114], [7.215, 5.827, 9.742], [5.065, 1.995, 11.263], [8.265, 1.59, 6.05], [4.215, 8.239, 8.894], [0.744, 6.029, 10.674], [4.669, 2.92, 9.98], [7.579, 10.14, 9.734], [0.289, 7.352, 5.015], [3.415, 0.221, 5.876], [9.716, 5.864, 10.219], [2.96, 8.697, 9.806], [9.588, 9.929, 7.879], [9.328, 2.512, 11.78], [5.264, 0.45, 10.761], [1.4, 7.251, 11.506], [7.849, 1.303, 7.629], [10.303, 8.498, 7.929], [2.657, 5.803, 8.189], [1.511, 5.882, 9.289], [7.112, 9.356, 7.247], [8.732, 4.411, 6.042], [4.313, 8.902, 7.426], [8.168, 8.371, 5.014], [0.879, 1.608, 9.075], [3.366, 8.763, 12.459], [10.383, 8.482, 9.591], [4.19, 2.051, 7.565], [7.878, 3.098, 5.549], [10.456, 9.372, 15.299], [1.857, 1.647, 15.845], [1.639, 6.207, 20.039], [8.163, 6.08, 15.468], [1.666, 4.29, 23.646], [9.338, 7.73, 17.648], [5.167, 4.29, 23.646], [1.666, 9.539, 23.647], [10.418, 1.881, 21.637], [5.272, 5.941, 20.086], [3.65, 9.89, 17.407], [8.667, 9.538, 23.646], [6.688, 2.317, 19.435], [5.512, 10.014, 18.314], [9.322, 9.735, 18.431], [5.168, 9.539, 23.646], [2.147, 0.681, 17.621], [6.918, 9.856, 21.827], [6.915, 1.883, 21.637], [10.418, 9.856, 21.826], [5.912, 8.725, 16.404], [7.306, 9.014, 18.882], [1.327, 5.719, 16.301], [3.416, 8.388, 23.217], [5.164, 7.098, 23.584], [10.701, 4.417, 15.072], [10.418, 3.139, 23.219], [8.548, 3.315, 19.273], [5.168, 5.724, 22.116], [8.669, 4.289, 23.647], [8.67, 7.097, 23.587], [5.168, 1.849, 23.594], [3.468, 6.499, 19.381], [3.417, 4.608, 21.828], [5.156, 3.195, 20.148], [1.553, 9.64, 14.209], [10.418, 4.603, 21.824], [6.918, 3.138, 23.22], [10.418, 8.388, 23.218], [5.161, 2.814, 15.563], [1.667, 7.097, 23.591], [5.169, 0.477, 22.121], [3.411, 7.134, 21.633], [10.95, 7.243, 15.227], [1.668, 1.848, 23.592], [4.036, 10.57, 14.355], [10.374, 6.873, 19.353], [7.764, 7.797, 16.404], [3.419, 1.886, 21.638], [11.092, 9.918, 17.114], [10.352, 2.422, 19.59], [3.417, 3.14, 23.221], [10.694, 2.114, 17.595], [10.612, 8.79, 19.516], [3.209, 2.888, 19.765], [6.918, 4.606, 21.828], [6.918, 7.132, 21.635], [6.777, 7.149, 19.537], [8.581, 6.148, 19.931], [1.787, 1.053, 19.595], [2.592, 7.029, 17.486], [8.668, 0.474, 22.119], [1.667, 5.726, 22.117], [8.948, 0.705, 19.81], [1.366, 3.593, 19.976], [8.667, 1.847, 23.589], [1.669, 0.476, 22.12], [7.045, 6.457, 17.734], [8.67, 5.723, 22.117], [10.42, 7.131, 21.635], [6.917, 8.389, 23.217], [3.418, 9.86, 21.829], [9.898, 0.936, 14.894], [8.318, 4.675, 17.435], [0.862, 4.8, 11.799], [7.486, 1.179, 15.614], [3.6, 2.264, 17.844], [6.247, 3.784, 17.816], [4.822, 7.975, 18.696], [10.587, 2.486, 15.649], [6.623, 1.057, 17.711], [4.843, 5.97, 16.445], [8.766, 8.51, 14.16], [4.269, 7.691, 16.592], [8.05, 4.656, 11.968], [10.578, 5.398, 17.77], [7.758, 3.293, 9.733], [9.473, 6.238, 13.882], [8.702, 2.943, 16.055], [5.32, 0.524, 19.962], [4.519, 3.916, 16.947], [2.846, 4.374, 15.936], [3.938, 2.256, 12.328], [0.662, 2.927, 11.86], [3.461, 2.108, 14.374], [8.538, 9.821, 16.442]]}, "notes_on_the_results": {"known_limit": "Where our DFT code holds a lanthanide's 4f shell in the core, it uses pslibrary's PAW files with an added f projector. That projector was set by agreement with VASP, so a repeat in VASP isn't wholly independent. "}, "run_times": ["melt and quench of 2 cells with the learned potential PET-MAD, 64 runs (168 atoms): 1,987 to 5,715 s each on 4 vCPUs (AMD EPYC, Intel Xeon).", "r²SCAN relaxation in our DFT code, 127 runs (168 atoms): 121 to 622 s each on 16 vCPUs (AMD EPYC, Intel Xeon).", "HSE06 single point in our DFT code, 4 runs (168 atoms): 424 to 1,151 s each on 16 vCPUs (AMD EPYC, Intel Xeon)."]}